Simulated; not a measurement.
{"formula": "BaGaB4O8(OH)·H2O", "space_group": "C2/c", "property": "band gap", "method": {"name": "HSE06, without phonons or spin–orbit coupling, but for the values that name the coupling", "program": "dft"}, "notes": ["Coordinates of k are in the reciprocal axes of the conventional cell."], "structure": {"cell": {"a": 12.432, "b": 7.144, "c": 19.398, "beta": 107.2}, "sites": [["Ba", "8f", 0.2059, 0.1757, 0.1023], ["Ga", "8f", 0.1457, 0.1819, 0.4413], ["H", "8f", 0.0426, 0.2039, 0.202], ["H", "8f", 0.0993, 0.0817, 0.7942], ["H", "8f", 0.1528, 0.1923, 0.7424], ["B", "8f", 0.0105, 0.4881, 0.0781], ["B", "8f", 0.0526, 0.1916, 0.928], ["B", "8f", 0.153, 0.2556, 0.6033], ["B", "8f", 0.1657, 0.2292, 0.2949], ["O", "8f", 0.0122, 0.3056, 0.4378], ["O", "8f", 0.0549, 0.1293, 0.5903], ["O", "8f", 0.0764, 0.3833, 0.928], ["O", "8f", 0.101, 0.1706, 0.3358], ["O", "8f", 0.1198, 0.4531, 0.5972], ["O", "8f", 0.1243, 0.2292, 0.2203], ["O", "8f", 0.129, 0.2026, 0.7862], ["O", "8f", 0.1446, 0.0799, 0.9505], ["O", "8f", 0.2131, 0.2074, 0.551], ["O", "8f", 0.2247, 0.2109, 0.6769]], "relaxed_in": "r²SCAN", "starting_structure": "a calculated one from the Materials Project"}, "values": {"band_gap_eV": 7.03, "gap_type": "indirect, but nearly direct", "valence_top_at": "zone-boundary point k = (0.5, 0.5, 0)", "conduction_bottom_at": "Γ", "least_direct_gap_eV": 7.05, "least_direct_gap_at": "Γ", "band_gap_with_spin_orbit_eV": 7.03}, "ground_state": {"method": "r²SCAN", "program": "dft", "energy_above_hull_meV_per_atom": 1, "band_gap_eV": 5.87, "magnetic_order": "none"}, "notes_on_the_results": {"notes": ["Spin–orbit coupling doesn't change the gap in r²SCAN on this structure, and so is taken not to change HSE06's."], "on_the_method": {"known_error": "In our tests on 19 crystals other than halides to which it gave over 6 eV, HSE06 missed the measured gap, mostly an edge of absorption, by 0.65 eV on average, and was usually too narrow."}}, "run_times": {"this_property": ["HSE06 single point with band energies (76 atoms, 9 k-points, bands at 5 k-points): 56 s on 32 vCPUs (Intel Xeon).", "r²SCAN+SOC single point with band energies (76 atoms, 15 k-points, with a search for the band edges over many further k-points): 88 s on 16 vCPUs (Intel Xeon).", "Together these used 53 vCPU-minutes.", "Of these, the runs added for a study of the band edges with spin–orbit coupling (methods run: r²SCAN+SOC) used 23 vCPU-minutes.", "A calculation may also rest on runs that weren't added for it."]}}